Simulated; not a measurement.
{"formula": "Ga3AlP4", "space_group": "I-42m", "property": "point defect", "of": {"defect": "Mg on Al's site"}, "method": {"name": "r²SCAN supercell at one k-point, searched from several starting structures in PBEsol, corrected for its size, and set against HSE06's band edges", "program": "VASP 6.6.1, with our DFT code for the band edges and the permittivity, and pydefect 0.10.1 for the correction", "known_error": "Twenty-four acceptors' levels were 0.26 eV from measured ones on average, and mostly too deep; formation energies were 0.5 eV off for Schottky and Frenkel pairs, nearly all in halides, and a like calculation of neutral oxygen vacancies was 0.8 eV off."}, "notes": ["Charges from +1 to −1 were calculated, in a supercell of 48 atoms whose images lie 10.2 Å apart. There, at one mean-value k-point, away from Γ, VASP relaxed nine defect structures with PBEsol, and then, with r²SCAN, the best at each charge that the defect held. A relaxation stops, often at its first step in the second functional, once it is predicted to gain under 4 meV more in the first or 8 meV in the second, and that gain is counted. One that runs out of steps may have up to 50 meV left. The size correction (after Kumagai and Oba) uses a static permittivity of 10.9.", "Only the nearest neighbours are listed, so longer bonds may be left out.", "The remaining notes are on the crystal's structure and ground state.", "The gap in r²SCAN is typically 20 to 30% too narrow, by our tests."], "caution": "Some of these results are doubtful; see the notes after them.", "structure": {"cell": {"a": 5.459, "c": 10.918}, "sites": [["Ga", "2a", 0, 0, 0], ["Ga", "4d", 0, 0.5, 0.25], ["Al", "2b", 0, 0, 0.5], ["P", "8i", 0.2503, 0.2503, 0.375]], "relaxed_in": "r²SCAN", "starting_structure": "a calculated one from the Alexandria database"}, "values": {"host_band_gap_eV": 2.29, "stable_charges": [0, -1], "transition_levels": [{"charges": "0/-1", "above_valence_band_eV": 0.07, "below_conduction_band_eV": 2.22, "kind": "shallow acceptor"}], "formation_energy_with_fermi_level_at_valence_band_top_eV": {"0": 1.6, "-1": 1.67}, "formation_energy_with_fermi_level_in_mid_gap_eV": 0.53, "growth_for_these_energies": {"favours_the_defect": "most", "chemical_potentials_from_elements_at_0_K_eV": {"Mg": -1.25, "Al": -1.3}, "in_equilibrium_with": ["solid AlP from the Materials Project", "solid Mg₃P₂ from the Materials Project", "solid MgP₄ from the Materials Project"]}}, "ground_state": {"method": "r²SCAN", "program": "our DFT code", "energy_above_hull_meV_per_atom": 3, "magnetic_order": "none"}, "notes_on_the_results": {"notes": ["Aligned by the mean electrostatic potential, HSE06's valence-band top lies 0.27 eV below r²SCAN's, and its conduction-band bottom 0.12 eV above r²SCAN's, whose gap is 1.89 eV with the supercell's settings. Unless it is said below, a deep level stays put while those edges move, so its depth changes by that edge's shift.", "The level (0/−1) is shallow: no deeper state of its hole was found by a search that began in PBEsol, and a hydrogen-like model with a calculated band mass of 0.6 free-electron masses binds it by roughly 0.069 eV.", "At a charge of −1, it has 4 P at 2.46 Å, where Al had 4 P at 2.37 Å.", "These energies put the crystal 3 meV per atom above its competing phases of other formulas, which is within the functional's error, so it is taken as level with them, which narrows the chemical potentials' range or fixes them.", "With the Fermi level at the valence-band top, the formation energy is 2.60 eV at a charge of +1. By these runs that charge is never stable, and in a larger cell the defect may not keep it.", "With the Fermi level less than 0.61 eV below the conduction-band bottom its energy is below zero, so it would form until it had pushed the Fermi level back."]}, "run_times": {"this_property": ["Our DFT code, r²SCAN single point (8 atoms, 75 k-points): 3 s on 4 vCPUs (AMD EPYC 9R45).", "Our DFT code, HSE06 single point with band energies (8 atoms, 75 k-points, bands at 3 k-points): 34 s on 16 vCPUs (AMD EPYC).", "Our DFT code, r²SCAN single point with band energies (8 atoms, 147 k-points, bands at 4 k-points): 13 s on 4 vCPUs (Intel Xeon Platinum 8259CL).", "Our DFT code, r²SCAN DFPT Γ-point phonons, permittivity and Born charges with their ground state (8 atoms, 5×5×5 k-mesh, further k-points of its own for the field's response): 97 s on 4 vCPUs (Intel Xeon Platinum 8259CL).", "pydefect, finite-size charge corrections, 8 runs: 2 s each on 4 vCPUs (AMD EPYC), summing to 16 s.", "Its runs, timed or not, include those on the perfect crystal, and any on an element, but not those behind its hull of competing phases."]}}